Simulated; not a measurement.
{"formula": "Zr2CS", "space_group": "P6_3/mmc", "property": "plasma frequency and Fermi velocity", "method": {"name": "r²SCAN", "program": "The DFT code and BoltzTraP2 26.3.1", "known_error": "In our tests on 28 metals, its plasma frequencies missed the measured ones by 13% in the median and were mostly too high, most of all in the magnets Fe and FeSn, at 1.7 and 2.6 times the measured."}, "notes": ["BoltzTraP2 interpolated the bands from 375 irreducible k-points. The sums over the Fermi surface are at 300 K, without spin–orbit coupling. The plasma frequency is Drude's, unscreened. All electrons are taken to have one mean free path λ, which isn't calculated. Correlations that make electrons heavier are left out."], "values": {"plasma_frequency_eV": 3.27, "rms_fermi_velocity_1e5_m_per_s": 6.03, "resistivity_times_mean_free_path_1e-16_ohm_m2": 29.9, "lowest_plasma_frequency_eV": 2.55, "highest_plasma_frequency_eV": 3.57, "resistivity_times_mean_free_path_along_best_axis_1e-16_ohm_m2": 25.4, "resistivity_times_mean_free_path_along_worst_axis_1e-16_ohm_m2": 46.6}, "structure": {"cell": {"a": 3.429, "c": 12.187}, "sites": [["Zr", "4f", "1/3", "2/3", 0.6003], ["C", "2a", 0, 0, 0], ["S", "2c", "1/3", "2/3", 0.25]], "relaxed_in": "r²SCAN", "starting_structure": "a measured one from the Crystallography Open Database"}, "ground_state": {"method": "r²SCAN", "program": "dft", "energy_above_hull_meV_per_atom": 0, "magnetic_order": "none"}, "notes_on_the_results": {"notes": ["The plasma frequency is 3.57 eV in the ab plane and 2.55 along c, with a root mean square of 3.27.", "The resistivity times λ is 25.4 × 10⁻¹⁶ Ω m² in the ab plane and 46.6 along c, with a harmonic mean of 29.9."]}, "run_times": {"this_property": ["r²SCAN single point with band energies, 2 runs (8 atoms, 576 k-points): 6 s (bands at 72 k-points) and 9 s (bands at 160 k-points) on 4 vCPUs (AMD EPYC).", "r²SCAN single point with band energies, 3 runs (8 atoms, 576 k-points): from 4 s (bands at 320 k-points) to 8 s (bands at 375 k-points) on 16 vCPUs (AMD EPYC), summing to 17 s.", "BoltzTraP2, band interpolation and Boltzmann transport, 3 runs (8 atoms, 6 bands): from 6 s (72 irreducible k-points) to 9 s (375 irreducible k-points) on 4 vCPUs (Intel Xeon), summing to 22 s.", "Together these used 7.0 vCPU-minutes."]}}